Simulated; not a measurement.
{"formula": "Ba2ZnMoO6", "space_group": "Fm-3m", "property": "point defect", "of": {"defect": "Ba on Zn's site"}, "method": {"name": "HSE06 supercell at one k-point, with the atoms held where r²SCAN left them after a search in PBEsol, and corrected for its size", "program": "VASP 6.6.1, with our DFT code for the band gap and the permittivities, and pydefect 0.10.1 for the correction", "known_error": "This sort of defect wasn't checked systematically, but donors' levels deeper than 0.1 eV were 0.3 eV from measured ones on average, and anion vacancies' 0.5 eV."}, "notes": ["An electron that might trap itself beside it wasn't sought. This Ba has no valence electron left to give once the defect's charge is 0, so at +2 and +4 the further holes are on the host's atoms. Only the nearest neighbours are listed, so longer bonds may be left out.", "In such a compound of Mo, HSE06's gap may be too wide as well as too narrow, and the levels' depths err with it.", "The remaining notes are on the crystal's structure and ground state.", "The gap in r²SCAN is typically 20 to 30% too narrow, by our tests."], "caution": "Some of these results are doubtful; see the notes after them.", "values": {"host_band_gap_eV": 3.62, "stable_charges": null, "transition_levels": [{"charges": "+4/+2", "above_valence_band_eV": null, "below_conduction_band_eV": null}, {"charges": "+2/0", "above_valence_band_eV": null, "below_conduction_band_eV": null}]}, "structure": {"cell": {"a": 8.111}, "sites": [["Ba", "8c", 0.25, 0.25, 0.25], ["Zn", "4a", 0, 0, 0], ["Mo", "4b", 0.5, 0.5, 0.5], ["O", "24e", 0.2626, 0, 0]], "relaxed_in": "r²SCAN", "starting_structure": "a calculated one from the Materials Cloud three-dimensional crystals database, as copied in the data set Massive Atomic Diversity"}, "ground_state": {"method": "r²SCAN", "program": "our DFT code", "energy_above_hull_meV_per_atom": 0, "magnetic_order": "none"}, "notes_on_the_results": {"notes": ["Charges from +4 to −2 were calculated, in a supercell of 60 atoms whose images lie 9.9 Å apart. There, at one mean-value k-point, away from Γ, VASP relaxed 25 defect structures with PBEsol, and then, with r²SCAN, the best at each charge that the defect held. A relaxation stops, often at its first step in the second functional, once it is predicted to gain under 4 meV more in the first or 8 meV in the second, and that gain is counted. One that runs out of steps may have up to 50 meV left. The size correction (after Kumagai and Oba) uses a static permittivity of 39.", "VASP then ran HSE06 on four of the defect's structures and on the perfect cell, with the atoms held. Those are the states that were stable in r²SCAN or might become so, and the hybrid hasn't tested any other charge. The valence-band top is the perfect cell's highest level, moved by r²SCAN's step from its k-point to the true top, and the gap of 3.6 eV is HSE06's by our DFT code.", "As the Fermi level rises through the gap, the defect's charge seems to go from +4 to +2, then 0. (+4/+2) isn't settled: at a charge of +3, its electron might trap itself in so polar a crystal, and no distortion that would trap it was calculated. Whatever that state's energy, the charges +4 and +2 cross 0.83 eV above the valence-band top and 2.80 eV below the conduction-band bottom. The charge of +2 may not be stable at all, since the state at a charge of +3 may lie lower. (+2/0) isn't settled, and came out 1.63 eV above the valence-band top and 1.99 eV below the conduction-band bottom. It takes more than one electron at once (negative U), and there the charge +1 lies 0.32 eV higher. No negative state was found to be stable in the gap.", "Counting from the valence-band top, the study from r²SCAN's energies, in the same gap, has (+4/+2) unsettled at 0.69 eV; (+2/0) at 1.59 eV.", "At a charge of 0, it has 6 O at 2.32 to 2.45 Å, where Zn had 6 O at 2.13 Å. At a charge of +2, it has 6 O at 2.39 to 2.82 Å, where Zn had 6 O at 2.13 Å, and lies 0.7 Å off the site, and one O atom has moved 1.5 Å away from the defect's site, and two O have formed a bond of 1.47 Å. At a charge of +4, it has 6 O at 2.37 to 2.68 Å, where Zn had 6 O at 2.13 Å, and lies 0.7 Å off the site, and 2 O atoms have moved 1.5 to 1.6 Å off their sites, and two O have formed a bond of 1.46 Å.", "At a charge of +4, HSE06 leaves a force of 1.3 eV/Å, net of any in the perfect cell, on an atom, so that state might gain up to some tenths of an eV by relaxing."]}, "run_times": {"this_property": ["Our DFT code, r²SCAN single point (10 atoms, 4×4×4 k-mesh): 4 s on 4 vCPUs (Intel Xeon 6975P-C).", "Our DFT code, HSE06 single point with band energies (10 atoms, 4×4×4 k-mesh, bands at 2 k-points): 24 s on 16 vCPUs (AMD EPYC).", "Our DFT code, r²SCAN single point with band energies (10 atoms, 5×5×5 k-mesh, bands at 4 k-points): 4 s on 4 vCPUs (AMD EPYC).", "Our DFT code, r²SCAN DFPT Γ-point phonons, permittivity and Born charges with their ground state (10 atoms, 5×5×5 k-mesh, further k-points of its own for the field's response): 19 s on 16 vCPUs (AMD EPYC).", "pydefect, finite-size charge corrections, 26 runs: 2 to 3 s each on 4 vCPUs, summing to 53 s.", "Its runs, timed or not, include those on the perfect crystal, and the semilocal search for the defect's structures."]}}